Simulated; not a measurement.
{"formula": "CaRhN", "space_group": "P4/mmm", "property": "relaxed structure and formation energy", "method": {"name": "r²SCAN", "program": "dft", "known_error": "On compounds other than oxides and halides in our tests, it missed measured formation enthalpies by 0.06 eV per atom and volumes by 1.6% on average. Its competing phases and elements may have used one too. Put on one zero, their energies agreed within 0.13 meV per atom in nine of ten, but about one magnetic run in fifty ended in another state."}, "notes": ["A learned potential took the relaxation's first steps, and DFT finished it. No distortion of lower symmetry was looked for, except any that an order of spins or orbitals brings, so the crystal may be unstable against one.", "The hull is built from a list of measured and predicted phases of these elements, in the same method. Most of those were relaxed by a learned potential and then loosely by DFT, which in a few left the potential's cell as it was.", "In our tests the cohesive energies of 22 transition metals missed by 0.4 eV per atom on average, and a compound carries its elements' errors in proportion.", "The states at the Fermi level are averaged over about 0.1 eV.", "The formation energy is relative to fcc Ca, fcc Rh and N₂ molecules."], "structure": {"cell": {"a": 3.59, "c": 3.746}, "sites": [["Ca", "1a", 0, 0, 0], ["Rh", "1d", 0.5, 0.5, 0.5], ["N", "1c", 0.5, 0.5, 0]], "relaxed_in": "r²SCAN", "before_relaxation": {"source": "a calculated one from the Alexandria database", "space_group": "P4/mmm", "cell": {"a": 3.624, "c": 3.783}, "sites": [["Ca", "1a", 0, 0, 0], ["Rh", "1d", 0.5, 0.5, 0.5], ["N", "1c", 0.5, 0.5, 0]]}}, "values": {"formation_energy_eV_per_atom": -0.716, "energy_above_hull_meV_per_atom": 0, "cohesive_energy_eV_per_atom": 4.82, "band_gap_eV": 0.0, "states_at_fermi_level_per_eV_per_atom": 0.39, "unenhanced_sommerfeld_coefficient_mJ_per_K2_per_mol_of_atoms": 0.93, "density_g_per_cm3": 5.4, "volume_Å3_per_atom": 16.09, "magnetic_order": "none", "dimensions_of_bonding": 3, "is_polar": false, "nearest_neighbours_Å": {"Rh–N": 1.87, "Ca–N": 2.54}, "neighbours": {"Ca": "4 N at 2.54 Å and 8 Rh at 3.15 Å", "Rh": "2 N at 1.87 Å (180° apart) and 8 Ca at 3.15 Å", "N": "2 Rh at 1.87 Å (180° apart) and 4 Ca at 2.54 Å [NRh₂Ca₄ octahedron]"}, "shortest_distances_of_other_pairs_Å": {"Ca–Ca": 3.59, "Rh–Rh": 3.59}, "lowest_mixture_of_other_formulas": [{"formula": "Ca3RhN3", "space_group": "Cmcm", "share_of_atoms": 0.778, "formation_energy_eV_per_atom": -0.786, "structure_is_from": "OQMD"}, {"formula": "Rh", "share_of_atoms": 0.222}], "energy_above_that_mixture_meV_per_atom": -104}, "notes_on_the_results": {"notes": ["Through its 4 N, Ca shares edges with 4 Ca, and corners with 4 Ca (Ca–N–Ca 180°). That count leaves out Rh.", "Another structure of this formula, one from Alexandria in space group P4_2/mmc, lies 3 meV per atom below the crystal, which counts as a tie, and has nearly the same volume.", "The relaxed crystal is itself among the listed phases, one from Alexandria.", "No lower state came from starting with parallel or opposed spins."]}, "run_times": {"relaxation_and_ground_state": ["The learned potential PET-MAD, first guess at the structure, which DFT may not use (3 atoms): 9 s on 4 vCPUs (Intel Xeon).", "r²SCAN single point, 11 runs: from 4 s (3 atoms, 640 k-points, light settings) to 9 s (6 atoms, 384 k-points, spin-polarised, light settings) on 4 vCPUs (AMD EPYC), summing to 72 s.", "r²SCAN relaxation (3 atoms, 768 k-points, 5 steps): 7 s on 4 vCPUs (AMD EPYC).", "r²SCAN relaxation (3 atoms, 4,056 k-points, 5 steps): 8 s on 16 vCPUs (AMD EPYC).", "r²SCAN single point with band energies (3 atoms, 896 k-points, bands at 370 k-points): 8 s on 4 vCPUs (AMD EPYC).", "Together these used 8.5 vCPU-minutes."]}}